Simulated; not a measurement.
{"formula": "CaTe", "space_group": "Fm-3m", "property": "the elastic constants, and the bulk, shear and Young's moduli, in a hybrid", "method": {"name": "small strains in a hybrid, starting from the crystal as relaxed in r²SCAN0", "program": "dft", "run_in": "r²SCAN0", "as_run": ["The DFT code strained the relaxed crystal in r²SCAN0. Its stresses are corrected for a coarse k-mesh by runs of r²SCAN."], "in_general": "The crystal is strained slightly along each independent direction, in the hybrid that relaxed it and its own magnetic order. Each cell's atoms are relaxed on a coarse k-mesh, and r²SCAN's change of stress on a fine one corrects for that, except in a magnetic or correlated insulator, or where a strain nearly closes r²SCAN's gap. The moduli are Hill's means at 0 K. The DFT code relaxes the crystal and each strained cell's atoms, and gives the stresses. Our own scripts combine them and fit the constants."}, "notes": ["The DFT code strained the relaxed crystal in r²SCAN0. Its stresses are corrected for a coarse k-mesh by runs of r²SCAN."], "values": {"bulk_modulus_in_GPa": 41, "shear_modulus_in_GPa": 27, "Young's_modulus_in_GPa": 66}, "structure": {"cell": {"a": 6.381}, "sites": [["Ca", "4a", 0, 0, 0], ["Te", "4b", 0.5, 0.5, 0.5]], "relaxed_in": "r²SCAN0", "starting_structure": "a measured one from the Crystallography Open Database"}, "notes_on_the_results": {"notes": ["Elastic constants in GPa (atoms relaxed under strains of about 1%): C₁₁ = 91.4, C₁₂ = 15.1, C₄₄ = 21.5.", "A polycrystal, by Hill's mean: bulk modulus 40.5 GPa, shear modulus 27.1 GPa, Young's modulus 66.5 GPa, Poisson's ratio 0.23.", "Held at the hybrid's lattice and not its own, and with its atoms relaxed, r²SCAN gives a bulk modulus of 40.0 GPa and a shear modulus of 26.5 GPa."]}, "run_times": {"this_calculation": ["r²SCAN relaxation in a fixed cell for the elastic constants, 3 runs (2 atoms, 7×7×7 k-mesh, 1 step): 2 to 4 s each on 4 vCPUs (AMD EPYC), summing to 10 s.", "r²SCAN0 relaxation in a fixed cell for the elastic constants, 2 runs (2 atoms, 4×4×4 k-mesh, 1 step): 5 to 6 s each on 16 vCPUs (AMD EPYC).", "r²SCAN single point for the elastic constants, 4 runs (2 atoms): from 1 s (4×4×4 k-mesh) to 2 s (7×7×7 k-mesh) on 4 vCPUs (AMD EPYC), summing to 6 s.", "Together these used 4.0 vCPU-minutes."]}}